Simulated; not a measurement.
{"formula": "Sr4RhSb", "space_group": "C2/c", "property": "relaxed structure and formation energy", "method": {"name": "r²SCAN", "program": "dft", "known_error": "On alloys and other crystals with few anions or none in our tests, it missed measured formation enthalpies by 0.05 eV per atom and volumes by 1.5% on average. Its competing phases and elements may have used any of our builds. Put on one zero, their energies agreed within 0.13 meV per atom in nine of ten, but about one magnetic run in fifty ended in another state."}, "notes": ["A learned potential took the relaxation's first steps, and DFT finished it. No distortion of lower symmetry was looked for, except any that an order of spins or orbitals brings, so the crystal may be unstable against one.", "The values with spin–orbit coupling rest on a further run, with no atom moved and the spins started along c. All the others leave it out.", "The hull is built from a list of measured and predicted phases of these elements, in the same method. Most of those were relaxed by a learned potential and then loosely by DFT, which in a few left the potential's cell as it was.", "In our tests the cohesive energies of 22 transition metals missed by 0.4 eV per atom on average, and a compound carries its elements' errors in proportion.", "The states at the Fermi level are averaged over about 0.1 eV.", "A label such as Sr1 counts that element's sites, in the structure's order.", "The formation energy is relative to fcc Sr (ferromagnetic in r²SCAN, unlike the real metal; the moments lower that metal by about 8 meV per Sr atom), fcc Rh and rhombohedral Sb.", "Our list of phases has no other structure of this formula, so none was compared."], "caution": "Some of these results are doubtful; see the notes after them.", "values": {"formation_energy_eV_per_atom": -0.594, "energy_above_hull_meV_per_atom": 57, "cohesive_energy_eV_per_atom": 3.12, "band_gap_eV": 0.0, "states_at_fermi_level_per_eV_per_atom": 0.37, "unenhanced_sommerfeld_coefficient_mJ_per_K2_per_mol_of_atoms": 0.86, "density_g_per_cm3": 4.38, "volume_Å3_per_atom": 36.37, "magnetic_order": "ferromagnetic", "kind_of_order_is_decided_in_this_method": false, "net_moment_μB_per_formula_unit": 0.18, "formation_energy_with_spin_orbit_eV_per_atom": -0.593, "band_gap_with_spin_orbit_eV": 0.0, "states_at_fermi_level_with_spin_orbit_per_eV_per_atom": 0.38, "dimensions_of_bonding": 3, "is_polar": false, "nearest_neighbours_Å": {"Sr–Rh": 3.05, "Sr–Sb": 3.42}, "neighbours": {"Sr1": "2 Rh at 3.23 and 3.24 Å, 2 Sb at 3.42 and 3.48 Å and 8 Sr at 3.65 to 4.16 Å", "Sr2": "2 Rh at 3.05 and 3.10 Å (69° apart), 2 Sb at 3.44 and 3.47 Å and 8 Sr at 3.65 to 4.16 Å", "Rh": "8 Sr at 3.05 to 3.24 Å and 2 Rh at 3.49 Å", "Sb": "8 Sr at 3.42 to 3.48 Å"}, "lowest_mixture_of_other_formulas": [{"formula": "Sr5Rh2", "space_group": "C2/c", "share_of_atoms": 0.467, "formation_energy_eV_per_atom": -0.195, "structure_is_from": "Alexandria"}, {"formula": "Sr5Sb3", "space_group": "P6_3/mcm", "share_of_atoms": 0.4, "formation_energy_eV_per_atom": -1.216, "structure_is_from": "the Materials Project"}, {"formula": "Sr5Rh2Sb", "space_group": "I4/mcm", "share_of_atoms": 0.133, "formation_energy_eV_per_atom": -0.551, "structure_is_by_analogy": true}], "energy_above_that_mixture_meV_per_atom": 57}, "structure": {"cell": {"a": 9.988, "b": 14.675, "c": 6.984, "beta": 121.51}, "sites": [["Sr", "8f", 0.117, 0.1725, 0.0854], ["Sr", "8f", 0.2198, 0.4423, 0.2957], ["Rh", "4e", 0, 0.0005, 0.25], ["Sb", "4e", 0, 0.6329, 0.25]], "relaxed_in": "r²SCAN", "before_relaxation": {"source": "a calculated one from the Alexandria database", "space_group": "C2/c", "cell": {"a": 9.995, "b": 14.669, "c": 6.94, "beta": 120.5}, "sites": [["Sr", "8f", 0.1166, 0.1716, 0.0833], ["Sr", "8f", 0.2174, 0.4399, 0.2984], ["Rh", "4e", 0, 0.0001, 0.25], ["Sb", "4e", 0, 0.6335, 0.25]]}}, "notes_on_the_results": {"notes": ["A rougher run with slight opposed spins ended close enough in energy to parallel spins that those may not be the lowest, so the kind of order isn't decided.", "DFT often gives a metal weak moments that the real one lacks, so this one's may not be real."]}, "run_times": {"relaxation_and_ground_state": ["The learned potential PET-MAD, first guess at the structure, which DFT may not use (12 atoms): 15 s on 4 vCPUs (AMD EPYC).", "r²SCAN single point, 2 runs (12 atoms): 19 s (80 k-points, light settings) and 29 s (24 k-points, spin-polarised) on 4 vCPUs (AMD EPYC).", "r²SCAN single point, 7 runs (12 atoms, 80 k-points, spin-polarised, light settings): 11 to 46 s each on 16 vCPUs (AMD EPYC), summing to 2.4 min.", "r²SCAN relaxation, 5 runs (12 atoms): from 18 s (245 k-points, 2 steps) to 56 s (245 k-points, spin-polarised, 2 steps) on 16 vCPUs (AMD EPYC), summing to 3.1 min.", "r²SCAN single point with band energies (12 atoms, 245 k-points, bands at 145 k-points, spin-polarised): 71 s on 16 vCPUs (AMD EPYC).", "r²SCAN single point with density of states (12 atoms, 40 k-points, 320-point k-mesh for the density of states, spin-polarised): 42 s on 16 vCPUs (AMD EPYC).", "r²SCAN+SOC single point with density of states (12 atoms, 40 k-points, 320-point k-mesh for the density of states): 1.7 min on 16 vCPUs (AMD EPYC).", "Together these used 2.5 vCPU-hours."]}}